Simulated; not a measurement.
{"formula": "Mn5Rh6Ge", "space_group": "Immm", "property": "electric field gradients and quadrupole couplings", "method": {"name": "r²SCAN", "program": "dft", "known_error": "In our tests on 74 crystals, none a known magnet or with a U, 83 quadrupole couplings lay typically 10% from the measured ones, but small ones can be far off, and in four salts with nearly degenerate d orbitals Fe's Mössbauer splittings were mostly 1.6 to 3 times too large."}, "notes": ["The gradients are for atoms at rest. Vzz is the tensor's principal value of largest size. A coupling is the size of eQVzz/h, for the isotope's tabulated quadrupole moment Q (Stone, IAEA, INDC(NDS)-0833, 2021). A site's number counts its element's sites in the structure's order.", "The remaining notes are on the crystal's structure and ground state.", "A non-collinear magnetic order, of which none was calculated, may be lower.", "r²SCAN can give a metal moments that are too large, or that the real one lacks, and can choose the wrong order.", "r²SCAN's large moments on Mn made several metals' volumes over 5% too large in our tests."], "caution": "Some of these results are doubtful; see the notes after them.", "values": {"sites": {"Mn1": {"Vzz_1e21_V_per_m2": 2.46, "asymmetry": 0.73, "Vzz_axis": "along b", "isotope": "55Mn", "quadrupole_coupling_size_MHz": 19.6, "highest_NQR_line_MHz": 5.42}, "Mn2": {"Vzz_1e21_V_per_m2": 0.38, "asymmetry": 0.5, "isotope": "55Mn", "quadrupole_coupling_size_MHz": 3.01, "highest_NQR_line_MHz": 0.865}, "Mn3": {"Vzz_1e21_V_per_m2": -0.71, "asymmetry": 0.65, "Vzz_axis": "along c", "isotope": "55Mn", "quadrupole_coupling_size_MHz": 5.68, "highest_NQR_line_MHz": 1.59}, "Rh1": {"Vzz_1e21_V_per_m2": 1.67, "asymmetry": 0.7}, "Rh2": {"Vzz_1e21_V_per_m2": -2.65, "asymmetry": 0.32}, "Ge": {"Vzz_1e21_V_per_m2": -0.38, "asymmetry": 0.26, "isotope": "73Ge", "quadrupole_coupling_size_MHz": 1.82, "highest_NQR_line_MHz": 0.301}}}, "structure": {"cell": {"a": 4.242, "b": 6.172, "c": 12.771}, "sites": [["Mn", "2a", 0, 0, 0], ["Mn", "4i", 0, 0, 0.3266], ["Mn", "4j", 0.5, 0, 0.1638], ["Rh", "4h", 0, 0.236, 0.5], ["Rh", "8l", 0, 0.2559, 0.1633], ["Ge", "2d", 0.5, 0, 0.5]], "relaxed_in": "r²SCAN", "starting_structure": "a calculated one from the Alexandria database"}, "ground_state": {"method": "r²SCAN", "program": "dft", "energy_above_hull_meV_per_atom": 0, "magnetic_order": "antiferromagnetic"}, "notes_on_the_results": {"notes": ["By Löwdin's projections, Mn1's d orbitals hold 5.48 electrons, and dxy + dx²−y² − (dxz + dyz)/2 − dz² is +0.04, with z along the axis of Vzz; Mn2's d orbitals hold 5.50 electrons, and dxy + dx²−y² − (dxz + dyz)/2 − dz² is +0.02, with z along the axis of Vzz; Mn3's d orbitals hold 5.48 electrons, and dxy + dx²−y² − (dxz + dyz)/2 − dz² is −0.04, with z along the axis of Vzz. These counts move charge from anions to cations, so they compare only between sites with like neighbours, and to about 0.03 electron. A positive imbalance makes Vzz more positive, but uneven p orbitals, which aren't counted, often outweigh it.", "At Rh1, Rh2 and Ge, a coarser mesh of k-points may change the gradient by up to a quarter, or by 0.04 × 10²¹ V/m² where it is small.", "The gradients are those of the magnetic state, whose order, uneven filling of the orbitals or slight distortion can give a site a gradient or an asymmetry that the structure's symmetry forbids. Where it makes a site's atoms differ, the largest is given. Vzz runs from −0.21 to +0.38 at Mn2, from −0.71 to −0.56 at Mn3 and from −2.65 to −2.20 at Rh2. An NQR line leaves out the hyperfine field of that order, which would split it.", "The remaining notes are on the crystal's structure and ground state.", "In its magnetic order, a distortion shifts atoms by up to 0.02 Å, which is averaged out in the structure that is given."]}, "run_times": {"this_property": ["r²SCAN single point with electric field gradients, 2 runs (24 atoms, spin-polarised): 4.5 min (270 k-points) and 9.6 min (576 k-points) on 16 vCPUs (Intel Xeon).", "r²SCAN single point (24 atoms, 270 k-points, spin-polarised): 4.9 min on 16 vCPUs (Intel Xeon).", "Together these used 5.1 vCPU-hours."]}}